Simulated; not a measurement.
{"formula": "Ni3Si", "space_group": "Pm-3m", "property": "relaxed structure and ground state", "method": {"name": "BEEF-vdW", "program": "VASP 6.6.1", "in_general": "The crystal is relaxed with density functional theory in VASP, a plane-wave PAW code, using BEEF-vdW, a nonlocal van der Waals functional that was trained on molecules, solids and surfaces, with spin. DFT starts from a learned potential's guess (PET-MAD or PET-OMat) where that lies near the starting structure, and from the starting structure too where the guess goes far. A few collinear magnetic orders are tried wherever a moment survives, and the relaxation keeps the starting symmetry unless such an order lowers it. All this is at 0 K, for perfectly ordered crystals, without zero-point energy, spin–orbit coupling or a Hubbard U. VASP gives the energies, forces and stresses, and our own optimiser moves the atoms and the cell, with the stress corrected for the finite cutoff."}, "values": {"volume_Å3_per_atom": 10.93, "density_g_per_cm3": 7.76, "formation_energy_eV_per_atom": -0.423, "band_gap_eV": 0.0, "magnetic_order": "none"}, "structure": {"cell": {"a": 3.522}, "sites": [["Ni", "3c", 0, 0.5, 0.5], ["Si", "1a", 0, 0, 0]], "relaxed_in": "BEEF-vdW", "starting_structure": "a calculated one from the Materials Project", "before_relaxation": {"space_group": "Pm-3m", "cell": {"a": 3.464}, "sites": [["Ni", "3c", 0, 0.5, 0.5], ["Si", "1a", 0, 0, 0]]}}, "notes_on_the_results": {"notes": ["Relaxed Ni₃Si: space group Pm-3m, 4 atoms in the primitive cell, 10.93 Å³ per atom, 7.76 g/cm³", "Neighbours: Ni has 8 Ni at 2.49 Å and 4 Si at 2.49 Å [cuboctahedron]. Si has 12 Ni at 2.49 Å [cuboctahedron]. The shortest Si–Si distance is 3.52 Å.", "Formation energy: −0.423 eV per atom, from ferromagnetic fcc Ni (space group Fm-3m) and Si (space group Fd-3m).", "Magnetism: no moments. No lower state came from starting with parallel spins.", "Band gap (BEEF-vdW): none, so it is a metal. The density of states at the Fermi level, averaged over about 0.1 eV, is 0.52 per eV per atom."]}, "run_times": {"this_calculation": ["VASP, BEEF-vdW single point, 3 runs (4 atoms, light settings): from 17 s (9×9×9 k-mesh) to 47 s (9×9×9 k-mesh, spin-polarised) on 16 vCPUs, summing to 88 s.", "The learned potential PET-OMat, finite-difference Hessian to precondition DFT's relaxation, 2 runs (4 atoms): 5 s each on 4 vCPUs (AMD EPYC).", "VASP, BEEF-vdW relaxation, 2 runs (4 atoms, 3 steps): 59 s (500 k-points) and 97 s (2,916 k-points) on 16 vCPUs.", "VASP, BEEF-vdW single point with band energies (4 atoms, 11×11×11 k-mesh, bands at 118 k-points): 26 s on 16 vCPUs (AMD EPYC).", "Together these used 73 vCPU-minutes."]}}